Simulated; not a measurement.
{"formula": "YScH2Cl4", "space_group": "P-6m2", "property": "relaxed structure and formation energy", "method": {"name": "r²SCAN+rVV10", "program": "dft", "known_error": "On layered crystals in our tests, it missed measured formation enthalpies by 0.08 eV per atom and volumes by 1.9% on average. Its competing phases and elements may have used any of our builds. Put on one zero, their energies agreed within 0.13 meV per atom in nine of ten, but about one magnetic run in fifty ended in another state."}, "notes": ["A learned potential took the relaxation's first steps, and DFT finished it. No distortion of lower symmetry was looked for, except any that an order of spins or orbitals brings, so the crystal may be unstable against one.", "The hull is built from a list of measured and predicted phases of these elements, in the same method. Most of those were relaxed by a learned potential and then loosely by DFT, which in a few left the potential's cell as it was.", "In our tests the cohesive energies of 22 transition metals missed by 0.4 eV per atom on average, and a compound carries its elements' errors in proportion.", "The formation energy leaves out zero-point energy, which matters with so much hydrogen.", "A label such as H1 counts that element's sites, in the structure's order.", "Our list of phases has no other structure of this formula, so none was compared.", "The gap of a halide in r²SCAN+rVV10 is typically 25 to 35% too narrow, by our tests."], "values": {"formation_energy_eV_per_atom": -1.985, "energy_above_hull_meV_per_atom": 23, "cohesive_energy_eV_per_atom": 4.29, "band_gap_eV": 3.43, "gap_is_direct": true, "least_direct_gap_eV": 3.43, "density_g_per_cm3": 3.17, "volume_Å3_per_atom": 18.15, "magnetic_order": "none", "dimensions_of_bonding": 2, "is_polar": false, "nearest_neighbours_Å": {"Sc–H": 2.08, "Y–H": 2.08, "Sc–Cl": 2.66, "Y–Cl": 2.75}, "neighbours": {"Y": "3 H at 2.08 Å and 6 Cl at 2.75 Å", "Sc": "3 H at 2.08 Å and 6 Cl at 2.66 Å", "H1": "3 Y at 2.08 Å", "H2": "3 Sc at 2.08 Å", "Cl1": "3 Sc at 2.66 Å", "Cl2": "3 Y at 2.75 Å"}, "shortest_distances_of_other_pairs_Å": {"Y–Y": 3.6, "Sc–Sc": 3.6}, "lowest_mixture_of_other_formulas": [{"formula": "ScHCl2", "space_group": "P6_3/mmc", "share_of_atoms": 0.5, "formation_energy_eV_per_atom": -1.904, "structure_is_from": "OQMD"}, {"formula": "YHCl2", "space_group": "P6_3/mmc", "share_of_atoms": 0.5, "formation_energy_eV_per_atom": -2.114, "structure_is_from": "OQMD"}], "energy_above_that_mixture_meV_per_atom": 23}, "structure": {"cell": {"a": 3.602, "c": 12.923}, "sites": [["Y", "1a", 0, 0, 0], ["Sc", "1b", 0, 0, 0.5], ["H", "1c", "1/3", "2/3", 0], ["H", "1f", "2/3", "1/3", 0.5], ["Cl", "2h", "1/3", "2/3", 0.3715], ["Cl", "2i", "2/3", "1/3", 0.1387]], "relaxed_in": "r²SCAN+rVV10", "before_relaxation": {"source": "a calculated one from the Open Quantum Materials Database", "space_group": "P-6m2", "cell": {"a": 3.618, "c": 13.291}, "sites": [["Y", "1a", 0, 0, 0], ["Sc", "1b", 0, 0, 0.5], ["H", "1c", "1/3", "2/3", 0], ["H", "1f", "2/3", "1/3", 0.5], ["Cl", "2h", "1/3", "2/3", 0.3749], ["Cl", "2i", "2/3", "1/3", 0.1353]]}}, "notes_on_the_results": {"notes": ["Through its 3 H and 6 Cl, Y shares faces with 6 Y. Through its 3 H and 6 Cl, Sc shares faces with 6 Sc.", "The strongest bonds, judged by their lengths, form layers, and the shortest contact between those is Cl–Cl at 3.66 Å.", "The formation energy is relative to hcp Y (ferromagnetic in r²SCAN+rVV10, unlike the real metal; the moments lower that metal by about 40 meV per Y atom), hcp Sc (ferromagnetic in r²SCAN+rVV10, unlike the real metal; the moments lower that metal by about 40 meV per Sc atom), H₂ molecules and Cl₂ molecules.", "No moments survive from a start with parallel spins.", "The band gap is direct, at Γ. The conduction bands are as low at A, to within 0.01 eV."]}, "run_times": {"relaxation_and_ground_state": ["The learned potential PET-MAD, first guess at the structure, which DFT may not use (8 atoms): 14 s on 4 vCPUs (AMD EPYC).", "r²SCAN+rVV10 single point (8 atoms, 98 k-points, spin-polarised): 13 s on 4 vCPUs (Intel Xeon).", "r²SCAN+rVV10 relaxation (8 atoms, 98 k-points, 7 steps): 18 s on 4 vCPUs (Intel Xeon).", "r²SCAN+rVV10 relaxation (8 atoms, 300 k-points, 2 steps): 5 s on 16 vCPUs (Intel Xeon).", "r²SCAN+rVV10 single point with band energies, 2 runs (8 atoms, 98 k-points): 10 s (bands at 7 k-points) and 14 s (bands at 58 k-points) on 4 vCPUs (Intel Xeon).", "Together these used 5.9 vCPU-minutes."]}}